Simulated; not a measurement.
{"formula": "Rb2NaCuCl6", "space_group": "Fm-3m", "property": "refractive index and optical absorption", "method": {"name": "r²SCAN+rVV10 by independent particles, moved to HSE06's gap, without excitons, local fields, phonons or spin–orbit coupling", "program": "dft", "known_error": "We have no test on magnets, and in our tests on 54 other crystals with direct gaps over 1.2 eV, it missed the refractive index measured below the gap by 3% on average."}, "notes": ["HSE06 can hold up moments and open a false gap in a compound of more than divalent copper that is really a metal.", "The onsets share the error of HSE06's gap. In our tests on 44 magnetic insulators of 3d metals, HSE06 missed the measured gap, mostly an edge of absorption, by 0.7 eV on average, and was usually too wide.", "The remaining notes are on the crystal's structure and ground state.", "Without a U, the gap in r²SCAN+rVV10 of a compound with moments on an open d shell can be several times too narrow.", "r²SCAN+rVV10 can choose the wrong magnetic order, or give one to a crystal that really has none."], "caution": "Some of these results are doubtful; see the notes after them.", "values": {"refractive_index_at_long_wavelengths": 2.06, "electronic_permittivity": 4.26, "refractive_index_at_589_nm": 3.17, "abbe_number": null, "onset_of_direct_absorption_at_1_per_μm_eV": 1.6, "onset_above_band_gap_eV": 0.18, "onset_of_direct_absorption_at_10_per_μm_eV": 1.91, "direct_absorption_at_589_nm_per_μm": 33, "efficiency_of_an_ideal_solar_cell_0.5_μm_thick_by_direct_absorption_percent": 25.5}, "structure": {"cell": {"a": 10.02}, "sites": [["Rb", "8c", 0.25, 0.25, 0.25], ["Na", "4a", 0, 0, 0], ["Cu", "4b", 0.5, 0.5, 0.5], ["Cl", "24e", 0.2666, 0, 0]], "relaxed_in": "r²SCAN+rVV10", "starting_structure": "a calculated one from the Alexandria database"}, "ground_state": {"method": "r²SCAN+rVV10", "program": "dft", "energy_above_hull_meV_per_atom": 24, "magnetic_order": "antiferromagnetic"}, "notes_on_the_results": {"notes": ["Every transition is moved up by 0.86 eV, which makes the least direct gap 1.52 eV, as in HSE06. The band gap in HSE06 is 1.42 eV, and without phonons nothing is absorbed between the two.", "The transition across r²SCAN+rVV10's least direct gap is forbidden or nearly so: its Kane energy 2|p|²/m is under 0.01 eV. The first transition at that point whose mean Kane energy is 1 eV or more lies 2.35 eV higher.", "Some polarisation reaches 1 per μm at 1.59 eV, and at 1.70 eV all of them do, a spread of 0.11 eV.", "Up to 9 eV, the mean ε₂, smoothed by 0.1 eV, has peaks of 8.8 at 2.2 eV and 5.0 at 4.2 eV.", "Light of 589 nm lies above the direct gap, so the index there is the real part of a complex one, which we haven't tested and which can change fast with the wavelength. The mean index doesn't rise from 656 nm to 486, where it is 2.83 and 0.67, so it has no Abbe number.", "Sunlight (AM1.5G) offers 31.9 mA/cm² above the band gap of 1.42 eV, of which a film 500 nm thick on a mirror, with no reflection at its front, absorbs 24.7 by direct transitions. With only the radiative loss of a perfect absorber with that gap, a film's efficiency would be 25.5%. That is as uncertain as the absorption near the edge.", "The shift exceeds the gap that it corrects, so the strength of the absorption near the edge is uncertain. Where that absorption is strong, the index is uncertain too, even at long wavelengths. In a magnet one shift for all transitions is crude, and those within an ion's own shell, which colour many such crystals, are missing. Its magnetic order, with its orbitals, has less symmetry than the given structure, and so adds to any difference between polarisations. Domains, or warmth, would average that part out.", "The order of its spins splits polarisations that the given structure makes alike, so the spread of the onsets is unsure, and the birefringence may owe something to that order."]}, "run_times": {"this_property": ["HSE06 single point with band energies (20 atoms, 18 k-points, bands at 5 k-points, spin-polarised): 29 s on 16 vCPUs (Intel Xeon).", "r²SCAN+rVV10 single point with independent-particle optics (20 atoms, 72 k-points, 180 bands, k·p interpolation between the k-points, spin-polarised): 55 s on 16 vCPUs (Intel Xeon).", "r²SCAN+rVV10 single point with independent-particle optics (20 atoms, 72 k-points, 1 k-point for the optics, 30 empty bands, spin-polarised): 42 s on 16 vCPUs (Intel Xeon).", "Together these used 34 vCPU-minutes."]}}